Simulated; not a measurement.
{"formula": "Sm2Mn3Sb4S12", "space_group": "P-1", "property": "orbital make-up of the electronic states", "method": {"name": "r²SCAN, with Löwdin's projections of the states", "program": "our DFT code", "known_error": "In our tests on 61 crystals, our DFT code and VASP agreed within 0.05 eV on a centre and 1 point on a share nine times in ten, but another choice of orbitals often changes a share by 10 to 60% of itself, and typically moves a centre by 0.1 eV, or by 0.3 for an early metal's d and 0.7 for a metal's p."}, "notes": ["Our DFT code projects the states on free atoms' orbitals, made orthogonal by Löwdin's method, and our own script averages over energy, so counts and shares are approximate.", "A shell's centre is the mean energy of the middle 80% of its filled states, over all its element's atoms, and its marks are the means around their 10% and 90% points. Its count includes its share of the bonds, so a formally empty shell has one too.", "Energies are from the valence-band top, and states are counted down to −12 eV, or −17 for Sm 5d, Sb 5s, Sb 5p and S 3p. A shell may have gaps between its marks, so its centre is a mean and needn't be a level. Weight in a distant band can pull a mark far out, and the centre too.", "The shares of the highest filled and the lowest empty state are means over any states that are degenerate with them. Those within 0.3 eV can differ, since a flatter band nearby can outweigh that state.", "The rest of the states lies in shells that aren't named, such as most elements' outer s, or in no orbital, as between the atoms. Most metals' empty p shells aren't projected on, so their neighbours' counts and shares take in part of that weight.", "The d shell of Sm is wide enough to take in part of the neighbours' states, so its weight in the filled states can be too high.", "These states are calculated without spin–orbit coupling, which would split Sb 5p.", "The remaining notes are on the crystal's structure and ground state.", "Sm is calculated as trivalent, with its 4f electrons held in the core, so their moment and levels are left out. Its PAW file is pslibrary's, regenerated with an added f projector that was set by agreement with VASP.", "Sm's empty 4f level may really lie below the conduction band, and narrow the gap.", "The ground state's values with spin–orbit coupling are our DFT code's without it, plus the changes that VASP finds in r²SCAN, since our DFT code can't add it with our PAW files that hold 4f electrons in the core.", "r²SCAN can choose the wrong magnetic order, or give one to a crystal that really has none."], "caution": "The crystal's structure or ground state is in some doubt; see the notes after the results.", "structure": {"cell": {"a": 3.877, "b": 10.202, "c": 12.133, "alpha": 93.6, "beta": 98.51, "gamma": 100.7}, "sites": [["Sm", "2i", 0.1135, 0.3455, 0.8622], ["Mn", "1a", 0, 0, 0], ["Mn", "2i", 0.2229, 0.9937, 0.3822], ["Sb", "2i", 0.2829, 0.7349, 0.8201], ["Sb", "2i", 0.493, 0.3351, 0.5523], ["S", "2i", 0.0832, 0.4712, 0.6526], ["S", "2i", 0.1373, 0.0857, 0.1964], ["S", "2i", 0.187, 0.862, 0.544], ["S", "2i", 0.2677, 0.443, 0.1018], ["S", "2i", 0.4174, 0.8187, 0.024], ["S", "2i", 0.478, 0.1967, 0.7123]], "relaxed_in": "r²SCAN", "starting_structure": "a measured one from the Crystallography Open Database"}, "values": {"filled_shells": {"Sm 5d": {"electrons_per_atom": 1.8, "centre_eV": null, "lower_mark_eV": null, "upper_mark_eV": -1.4}, "Mn 3d": {"electrons_per_atom": 5.3, "centre_eV": -2.85, "lower_mark_eV": -4.4, "upper_mark_eV": -0.9}, "Sb 5s": {"electrons_per_atom": 1.9, "centre_eV": -8.47, "lower_mark_eV": -14.0, "upper_mark_eV": -1.5}, "Sb 5p": {"electrons_per_atom": 2.3, "centre_eV": null, "lower_mark_eV": null, "upper_mark_eV": -1.8}, "S 3p": {"electrons_per_atom": 4.8, "centre_eV": -3.1, "lower_mark_eV": -5.5, "upper_mark_eV": -1.1}}, "shares_within_0.3_eV_of_the_valence_band_top_percent": {"S 3p": 58, "Mn 3d": 27, "Sb 5s": 5, "Sb 5p": 4, "Sm 5d": 2, "the rest": 4}, "shares_within_0.3_eV_of_the_conduction_band_bottom_percent": {"Sm 5d": 38, "Sb 5p": 28, "S 3p": 11, "Mn 3d": 9, "Sb 5s": 1, "the rest": 14}, "shares_of_the_highest_filled_state_percent": {"S 3p": 58, "Mn 3d": 22, "Sb 5s": 10, "Sb 5p": 5, "Sm 5d": 1, "the rest": 4}, "shares_of_the_lowest_empty_state_percent": {"Sb 5p": 40, "Sm 5d": 29, "S 3p": 9, "Mn 3d": 4, "Sb 5s": 1, "the rest": 17}}, "ground_state": {"method": "r²SCAN", "program": "our DFT code", "energy_above_hull_meV_per_atom": 13, "magnetic_order_without_4f_moments": "antiferromagnetic"}, "notes_on_the_results": {"notes": ["Part of Sm 5d lies far down, among the s bands, which pull its lower mark down to −12.6 eV, and can pull its centre too, which comes out at −4.16 eV, so neither is given as a value.", "Part of Sb 5p lies far down, among the s bands, which pull its lower mark down to −12.8 eV, and can pull its centre too, which comes out at −4.92 eV, so neither is given as a value.", "The remaining notes are on the crystal's structure and ground state.", "The crystal's relaxation began in space group C2/m with 21 atoms in the primitive cell, and didn't keep that symmetry.", "Without a U, the gap in r²SCAN of a compound with moments on an open d shell can be several times too narrow."]}, "run_times": {"this_property": ["Our DFT code, r²SCAN single point with density of states (42 atoms, 36 k-points, 240-point k-mesh for the density of states, spin-polarised): 6.3 min on 16 vCPUs (AMD EPYC)."]}}